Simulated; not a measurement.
{"formula": "Mg4In7Al", "space_group": "P-3m1", "property": "optical response and colour of a metal", "method": {"name": "r²SCAN", "program": "dft", "known_error": "In our tests on 21 metals, its reflectance near 633 nm missed the measured one by 4 percentage points in the median, but by 19 to 28 in copper, TiN and AuAl₂, and in an earlier test by 38 in VN."}, "notes": ["The spectrum is that of independent particles, without local fields or spin–orbit coupling. The free electrons' damping isn't calculated, but taken as 0.1 eV. The transitions between bands are smeared by 0.1 eV, and their lifetimes, which would smooth peaks and dips, are left out.", "A reflectance is a flat surface's at normal incidence, and the colour is that of its mirror reflection in daylight. They and ε are means over polarisations. The film is free-standing and has that mean ε, and the sunlight is AM1.5G. The sphere is far smaller than the wavelength, and a value for a range is a mean over photon energy.", "The lowest plasmon is taken as the first energy at which ε₁ rises through zero with an ε₂ under 2, or under 5 if that zero is sharp. The strongest peak of energy loss can lie far higher. Over 8 eV ε₁ often grazes zero, so the plasmon can be many eV wide, and another zero could have counted. Its energy hasn't been tested against measurement."], "structure": {"cell": {"a": 3.402, "c": 28.094}, "sites": [["Mg", "2d", "1/3", "2/3", 0.0833], ["Mg", "2d", "1/3", "2/3", 0.3395], ["In", "1a", 0, 0, 0], ["In", "2c", 0, 0, 0.2553], ["In", "2d", "1/3", "2/3", 0.5773], ["In", "2d", "1/3", "2/3", 0.8319], ["Al", "1b", 0, 0, 0.5]], "relaxed_in": "r²SCAN", "starting_structure": "a calculated one from the Alexandria database"}, "values": {"unscreened_plasma_energy_of_free_electrons_eV": 7.37, "least_unscreened_plasma_energy_over_polarisations_eV": 5.53, "polarisation_of_plasmon_and_onset": "across c", "lowest_plasmon_eV": 11.46, "interband_onset_eV": null, "reflectance_percent": {"450 nm": 86, "550 nm": 85, "633 nm": 84, "650 nm": 84}, "permittivity_at_633_nm": {"ε1": -37, "ε2": 26}, "interband_ε2": {"0.5 eV": 128, "0.75 eV": 91, "1 eV": 63, "1.25 eV": 61, "1.5 eV": 48, "2 eV": 24, "3 eV": 6.5, "5 eV": 1.1}, "plasmonic_quality_−ε1/ε2_at_633_nm": 1.4, "colour_CIELAB": {"L*": 94, "a*": 0, "b*": -1, "C*": 1}, "sunlight_absorbed_by_an_opaque_piece_percent": 16, "daylight_through_a_10_nm_film_percent": 12, "width_of_hyperbolic_range_eV": 0.0, "absorption_of_a_small_sphere_in_water_um2_per_um3": {"400 to 700 nm": 4.8, "700 to 1350 nm": 1.6}, "mean_interband_ε2_from_800_to_2500_nm": 74}, "ground_state": {"method": "r²SCAN", "program": "dft", "energy_above_hull_meV_per_atom": 65, "magnetic_order": "none"}, "notes_on_the_results": {"notes": ["The free electrons' plasma energy is 7.37 eV (8.1 across c and 5.5 along c). The plasmon is given for light polarised across c, where the crystal conducts best. With the transitions between bands, the lowest plasmon lies at 11.46 eV, where that polarisation's ε₁ rises through zero and ε₂, with the free electrons' part, is 0.08.", "For light polarised across c, the ε₂ of the transitions between bands is already over 1 at 0.3 eV, the lowest energy that is looked at, so no onset is given. A clear window, in which it stays under 1 just above the plasmon, is looked for only where the plasmon lies under 5 eV.", "At 633 nm, depending on the polarisation, it reflects 86% across c and 80% along c, a contrast of 6 points.", "The absorption of a small sphere of it in water has no strong, clear peak between 0.5 and 5 eV, but rises to 80 μm² per μm³ by 5 eV. The sphere's plasmon needs ε₁ near −3.5 and a small ε₂.", "From 1.07 eV to 1.29 eV, ε₁ is negative for one polarisation and positive for another. But to count as hyperbolic it has to be larger in size than ε₂ in both, and no such range is 0.05 eV wide. Within that stretch it comes nearest at 1.16 eV, where ε is −71 + 62i across c and 16 + 61i along c."]}, "run_times": {"this_property": ["r²SCAN single point with independent-particle optics (12 atoms, 338 k-points, 153 bands, k·p interpolation between the k-points): 3.0 min on 4 vCPUs (AMD EPYC)."]}}